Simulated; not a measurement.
{"formula": "CaCoAs", "space_group": "P4/nmm", "property": "relaxed structure and formation energy", "method": {"name": "r²SCAN", "program": "dft", "known_error": "On compounds other than oxides and halides in our tests, it missed measured formation enthalpies by 0.06 eV per atom and volumes by 1.6% on average. Its competing phases and elements may have used any of our builds. Put on one zero, their energies agreed within 0.13 meV per atom in nine of ten, but about one magnetic run in fifty ended in another state."}, "notes": ["A learned potential took the relaxation's first steps, and DFT finished it. No distortion of lower symmetry was looked for, except any that an order of spins or orbitals brings, so the crystal may be unstable against one.", "The hull is built from a list of measured and predicted phases of these elements, in the same method. Most of those were relaxed by a learned potential and then loosely by DFT, which in a few left the potential's cell as it was.", "In our tests the cohesive energies of 22 transition metals missed by 0.4 eV per atom on average, and a compound carries its elements' errors in proportion.", "Our list of phases has no other structure of this formula, so none was compared.", "r²SCAN puts the magnetic metals Cr, Fe and Co too low in energy beside many of their compounds, so one that has been made can seem unstable, most of all where that element is among its competing phases. In our tests, the formation energies of CoSb, Co₂P, Zr₂Co, HfCo₂, FeGe, FeSi and Cr₃Si lay about 0.1 to 0.2 eV per atom above measured ones, but those of Pt's alloys with Cr or Fe (CrPt₃, FePt, FePt₃ and Fe₃Pt) lay about as far below.", "Its gap is called direct or indirect in the zone of the magnetic cell, which is 4 times as large as the crystal's primitive cell and folds its bands.", "r²SCAN's large moments can open a gap in a chalcogenide or pnictide of Fe, Co or Ni that is really a metal, as FeSe is, though a real gap may also be over twice as wide.", "r²SCAN can choose the wrong magnetic order, or give one to a crystal that really has none."], "caution": "Some of these results are doubtful; see the notes after them.", "structure": {"origin_choice": 2, "cell": {"a": 4.068, "c": 6.869}, "sites": [["Ca", "2c", 0.25, 0.25, 0.3206], ["Co", "2a", 0.75, 0.25, 0], ["As", "2c", 0.25, 0.25, 0.7935]], "relaxed_in": "r²SCAN", "before_relaxation": {"source": "a calculated one from the Alexandria database", "space_group": "P4/nmm", "origin_choice": 2, "cell": {"a": 4.026, "c": 6.984}, "sites": [["Ca", "2c", 0.25, 0.25, 0.3201], ["Co", "2a", 0.75, 0.25, 0], ["As", "2c", 0.25, 0.25, 0.8122]]}}, "values": {"formation_energy_eV_per_atom": -0.696, "energy_above_hull_meV_per_atom": 163, "cohesive_energy_eV_per_atom": 3.92, "band_gap_eV": 0.37, "gap_is_direct": false, "least_direct_gap_eV": 0.42, "density_g_per_cm3": 5.08, "volume_Å3_per_atom": 18.95, "magnetic_order": "antiferromagnetic", "kind_of_order_is_decided_in_this_method": true, "net_moment_μB_per_formula_unit": 0.0, "dimensions_of_bonding": 3, "is_polar": false, "nearest_neighbours_Å": {"Co–As": 2.48, "Ca–As": 2.98}, "neighbours": {"Ca": "5 As (4 at 2.98 and 1 at 3.25 Å) and 4 Co at 3.00 Å [1 more As at 3.62 Å]", "Co": "4 As at 2.48 Å, 4 Co at 2.88 Å and 4 Ca at 3.00 Å [CoAs₄ tetrahedron]", "As": "4 Co at 2.48 Å and 5 Ca (4 at 2.98 and 1 at 3.25 Å)"}, "shortest_distances_of_other_pairs_Å": {"Ca–Ca": 3.79}, "lowest_mixture_of_other_formulas": [{"formula": "CaAs", "space_group": "P-62m", "share_of_atoms": 0.667, "formation_energy_eV_per_atom": -1.288, "structure_is_from": "the Materials Project"}, {"formula": "Co", "share_of_atoms": 0.333}], "energy_above_that_mixture_meV_per_atom": 163}, "notes_on_the_results": {"notes": ["Through its 5 As, Ca shares edges with 8 Ca and 4 Co, and corners with 4 Ca (Ca–As–Ca 150°) and 12 Co. Through its 4 As, Co shares edges with 4 Ca and 4 Co, and corners with 12 Ca and 4 Co (Co–As–Co 110°).", "The formation energy is relative to fcc Ca, ferromagnetic fcc Co (lower in r²SCAN than its usual form) and black As (not its usual form).", "In its magnetic order, a distortion strains the crystal by up to 1.1% and shifts atoms by up to 0.04 Å, which is averaged out in the structure that is given."]}, "run_times": {"relaxation_and_ground_state": ["The learned potential PET-OMat, first guess at the structure, which DFT may not use (6 atoms): 11 s on 4 vCPUs (AMD EPYC).", "r²SCAN single point, 20 runs: from 10 s (6 atoms, 294 k-points, light settings) to 52 s (6 atoms, 810 k-points, spin-polarised) on 4 vCPUs (Intel Xeon), summing to 7.9 min.", "r²SCAN single point, 14 runs (spin-polarised): from 10 s (12 atoms, 432 k-points) to 84 s (24 atoms, 216 k-points) on 16 vCPUs, summing to 6.8 min.", "r²SCAN relaxation, 9 runs (spin-polarised): from 14 s (6 atoms, 384 k-points, 6 steps) to 3.2 min (24 atoms, 80 k-points, 10 steps) on 16 vCPUs (Intel Xeon), summing to 8.2 min.", "r²SCAN single point with band energies, 4 runs (24 atoms, 216 k-points, spin-polarised): from 63 s (bands at 15 k-points) to 2.2 min (bands at 70 k-points) on 16 vCPUs (Intel Xeon), summing to 6.7 min.", "Together these used 6.3 vCPU-hours."]}}